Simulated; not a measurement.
{"formula": "Rb2NpRu3O12", "space_group": "P2", "property": "band gap", "method": {"name": "HSE06, without phonons or spin–orbit coupling", "program": "dft", "known_error": "We have no test on such magnets, and in our tests on four magnetic dioxides of actinides HSE06 missed the measured gap by 0.3 eV on average."}, "notes": ["The least direct gap is taken within one spin.", "HSE06 with spin–orbit coupling isn't set up here for magnets.", "Spin–orbit coupling, which is left out, splits a partly filled f shell, and may change this gap markedly.", "Coordinates of k are in the reciprocal axes of the conventional cell.", "The remaining notes are on the crystal's structure and ground state.", "A partly filled 5f shell has several states in r²SCAN, and a calculation can end in one that is up to 0.1 eV per atom above the lowest, with another gap and another ranking of the magnetic orders. An order of the 5f electrons can distort a crystal far more here than it really does: in our tests it strained a cubic one by 3.5%.", "The ground state's moments on neptunium are the spins alone, without the orbital moments that spin–orbit coupling brings. The real moments on neptunium, and their order, may be quite different, or they may vanish.", "r²SCAN puts the filled 5f levels of neptunium too high and the empty ones too low, which can close a gap, and then makes its magnetic order unreliable.", "Without a U, r²SCAN can turn an insulating oxide or halide with moments into a metal.", "The magnetic orders were compared without spin–orbit coupling, which is strong on Ru, and can change which is lowest.", "r²SCAN can give a metal moments that are too large, or that the real one lacks, and can choose the wrong order."], "caution": "Some of these results are doubtful; see the notes after them.", "structure": {"cell": {"a": 7.417, "b": 7.168, "c": 10.269, "beta": 92.92}, "sites": [["Rb", "2e", 0.2351, 0, 0.3895], ["Rb", "2e", 0.2585, 0.5071, 0.1164], ["Np", "1a", 0, 0.016, 0], ["Np", "1d", 0.5, 0.5148, 0.5], ["Ru", "1b", 0, 0.5162, 0.5], ["Ru", "1c", 0.5, 0.0165, 0], ["Ru", "2e", 0.2484, 0.7643, 0.7492], ["Ru", "2e", 0.2511, 0.2646, 0.7509], ["O", "2e", 0.0563, 0.8119, 0.87], ["O", "2e", 0.0605, 0.2234, 0.8714], ["O", "2e", 0.0682, 0.7178, 0.6171], ["O", "2e", 0.0805, 0.3317, 0.619], ["O", "2e", 0.2348, 0.019, 0.6935], ["O", "2e", 0.2349, 0.5237, 0.4262], ["O", "2e", 0.2644, 0.0214, 0.0746], ["O", "2e", 0.2649, 0.5187, 0.8075], ["O", "2e", 0.4215, 0.8345, 0.8832], ["O", "2e", 0.4298, 0.2144, 0.8837], ["O", "2e", 0.4379, 0.7225, 0.6286], ["O", "2e", 0.4453, 0.3122, 0.6314]], "relaxed_in": "r²SCAN", "starting_structure": "a calculated one from the Alexandria database"}, "values": {"band_gap_eV": 1.4, "gap_type": "indirect", "valence_top_at": "zone-boundary point k = (0, 0.5, 0)", "conduction_bottom_at": "zone-boundary point k = (0.5, 0.5, 0)", "least_direct_gap_eV": 1.45, "least_direct_gap_at": "zone-boundary point k = (0.5, 0.5, 0)", "band_gap_with_spin_orbit_eV": null}, "ground_state": {"method": "r²SCAN", "program": "dft", "energy_above_hull_meV_per_atom": 25, "band_gap_eV": 0.0, "band_gap_with_spin_orbit_eV": 0.0, "magnetic_order": "ferrimagnetic", "kind_of_order_is_decided_in_this_method": false}, "notes_on_the_results": {"notes": ["Both edges belong to the minority spin.", "The moments change markedly in HSE06: one on Np is 0.06 μB, against 1.04 μB in r²SCAN.", "HSE06 can hold up moments and open a false gap in a compound of a 4d or 5d metal that is really a metal, as many ruthenates and molybdates are.", "The structure was relaxed as a metal's, since r²SCAN leaves it no gap.", "The remaining notes are on the crystal's structure and ground state.", "The crystal's structure is within 0.1 Å of space group C2.", "The crystal's relaxation began in space group R-3m with 18 atoms in the primitive cell, and didn't keep that symmetry.", "The magnetic order is undecided, since the lowest states are too close to rank with confidence.", "Spin–orbit coupling takes the ground state's density of states at the Fermi level from 0.23 to 0.33 per eV per atom."]}, "run_times": {"this_property": ["HSE06 single point with band energies (36 atoms, 36 k-points, bands at 10 k-points, spin-polarised): 61 min on 32 vCPUs (Intel Xeon).", "PBEsol+U single point (36 atoms, 4 k-points, spin-polarised): 70 s on 4 vCPUs (Intel Xeon).", "HSE06 single point (36 atoms, 36 k-points, spin-polarised): 41 min on 32 vCPUs (Intel Xeon).", "Together these used 54 vCPU-hours."]}}